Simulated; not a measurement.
{"formula": "MgIr2Al2", "space_group": "P4/mbm", "property": "plasma frequency and Fermi velocity", "method": {"name": "r²SCAN", "program": "The DFT code and BoltzTraP2 26.3.1", "known_error": "In our tests on 28 metals, its plasma frequencies missed the measured ones by 13% in the median and were mostly too high, most of all in the magnets Fe and FeSn, at 1.7 and 2.6 times the measured."}, "notes": ["BoltzTraP2 interpolated the bands from 345 irreducible k-points. The sums over the Fermi surface are at 300 K, without spin–orbit coupling. The plasma frequency is Drude's, unscreened. All electrons are taken to have one mean free path λ, which isn't calculated. Correlations that make electrons heavier are left out."], "values": {"plasma_frequency_eV": 5.35, "rms_fermi_velocity_1e5_m_per_s": 8.07, "resistivity_times_mean_free_path_1e-16_ohm_m2": 14.3, "lowest_plasma_frequency_eV": 4.73, "highest_plasma_frequency_eV": 5.64, "resistivity_times_mean_free_path_along_best_axis_1e-16_ohm_m2": 13.5, "resistivity_times_mean_free_path_along_worst_axis_1e-16_ohm_m2": 16.3}, "structure": {"cell": {"a": 7.229, "c": 2.851}, "sites": [["Mg", "2a", 0, 0, 0], ["Ir", "4h", 0.163, 0.663, 0.5], ["Al", "4g", 0.3674, 0.8674, 0]], "relaxed_in": "r²SCAN", "starting_structure": "a calculated one from the Alexandria database"}, "ground_state": {"method": "r²SCAN", "program": "dft", "energy_above_hull_meV_per_atom": 39, "magnetic_order": "none"}, "notes_on_the_results": {"notes": ["The plasma frequency is 5.64 eV in the ab plane and 4.73 along c, with a root mean square of 5.35. On their own k-mesh, these sums have 0.25 states per eV and atom at the Fermi level.", "The resistivity times λ is 13.5 × 10⁻¹⁶ Ω m² in the ab plane and 16.3 along c, with a harmonic mean of 14.3."]}, "run_times": {"this_property": ["r²SCAN single point with band energies (10 atoms, 288 k-points, bands at 66 k-points): 12 s on 4 vCPUs (AMD EPYC).", "r²SCAN single point with band energies, 4 runs (10 atoms, 288 k-points): from 8 s (bands at 150 k-points) to 10 s (bands at 320 k-points) on 16 vCPUs (AMD EPYC), summing to 34 s.", "BoltzTraP2, band interpolation and Boltzmann transport, 3 runs (10 atoms, 6 bands): from 10 s (66 irreducible k-points) to 10 s (345 irreducible k-points) on 4 vCPUs, summing to 30 s.", "Together these used 12 vCPU-minutes."]}}